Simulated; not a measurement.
{"material": "amorphous Sn₇₆Zn₂₄ oxide", "nominal_atomic_percent": {"O": 63.77, "Sn": 27.54, "Zn": 8.7}, "how_its_cells_were_made": "The learned potential PET-MAD-S 1.6 cooled 6 melts of about 101 atoms (starting temperature 3200 to 3700 K) at 71 to 82 K/ps, with its pressure corrected to DFT's, to 45% of their starting temperature, and then to 300 K in a few ps. VASP, in r²SCAN+rVV10 without spin, then relaxed each glass's atoms and volume at 0 K. Springs kept the hot anions from pairing. So fast a quench leaves more disorder than a real glass has, and the composition may really crystallise or unmix.", "cell": "Number 1 of 6. One cell's values scatter about the glass's.", "atoms_in_the_cell": {"O": 65, "Sn": 28, "Zn": 9}, "structure": {"method": "A learned potential's quench, last relaxed in r²SCAN+rVV10 by our DFT code.", "cubic_cell_side_angstrom": 10.809, "positions_angstrom": {"O": [[0.55, 3.47, 3.83], [8.87, 5.29, 3.31], [5.51, 4.59, 3.91], [9.79, 1.5, 5.02], [5.9, 3.37, 7.47], [2.39, 6.21, 8.04], [4.75, 6.85, 9.91], [7.51, 4.62, 1.07], [8.14, 9.64, 4.86], [3.4, 8.6, 0.46], [5.1, 6.25, 1.92], [6.73, 1.41, 5.49], [9.88, 3.17, 1.21], [0.05, 9.42, 4.62], [6.04, 1.5, 9.57], [2.29, 9.8, 9.3], [4.19, 9.81, 4.96], [4.75, 8.93, 2.6], [8.94, 9.16, 9.95], [2.16, 3.11, 0.07], [9.88, 7.68, 2.15], [10.67, 3.97, 9.15], [0.64, 9.04, 0.41], [7.7, 5.0, 9.07], [8.59, 2.21, 7.84], [3.97, 8.24, 7.57], [7.34, 7.14, 0.32], [1.84, 6.53, 10.46], [6.26, 8.15, 5.86], [7.38, 10.48, 7.98], [5.68, 2.47, 1.34], [7.39, 7.68, 3.17], [0.64, 0.64, 10.54], [6.85, 7.35, 8.28], [1.94, 9.95, 2.76], [8.01, 4.32, 5.88], [4.12, 1.3, 3.41], [0.64, 8.01, 8.42], [0.57, 5.3, 1.73], [1.99, 3.6, 7.6], [8.05, 2.58, 3.25], [9.98, 6.38, 10.6], [9.58, 0.09, 2.73], [4.87, 0.35, 7.08], [2.29, 7.1, 2.73], [4.92, 5.55, 6.97], [1.81, 1.21, 5.22], [9.7, 6.16, 7.95], [1.12, 1.41, 2.15], [10.02, 9.83, 7.34], [3.76, 2.89, 5.72], [5.33, 9.6, 9.39], [2.04, 8.06, 5.63], [4.26, 7.15, 4.53], [3.84, 0.63, 0.6], [9.91, 7.06, 5.46], [8.3, 1.06, 0.27], [3.15, 3.94, 2.48], [2.57, 5.22, 5.08], [6.57, 10.76, 3.16], [4.54, 4.17, 9.64], [10.55, 3.89, 6.21], [3.29, 1.8, 8.95], [0.54, 0.98, 8.08], [6.64, 9.57, 0.87]], "Sn": [[0.52, 0.42, 3.83], [9.39, 3.73, 4.51], [5.89, 9.01, 7.53], [6.15, 9.03, 4.13], [1.3, 2.44, 9.15], [0.92, 7.26, 1.28], [3.95, 0.94, 5.32], [9.41, 5.18, 1.36], [5.77, 5.49, 8.79], [0.13, 9.91, 9.19], [7.09, 10.58, 10.01], [9.04, 4.18, 7.66], [3.0, 8.66, 3.83], [1.71, 3.41, 5.6], [3.73, 5.64, 3.3], [3.39, 6.67, 6.34], [4.38, 2.43, 10.56], [7.69, 2.66, 1.26], [5.36, 7.89, 0.78], [0.21, 8.37, 6.41], [9.23, 8.17, 4.01], [3.03, 7.83, 9.35], [1.29, 3.4, 1.89], [2.18, 10.34, 0.72], [6.65, 1.55, 7.48], [8.09, 0.72, 4.15], [0.63, 5.86, 8.97], [8.44, 7.06, 9.41]], "Zn": [[10.13, 1.03, 1.1], [9.84, 0.96, 6.91], [5.01, 0.15, 2.08], [6.82, 5.71, 2.8], [6.03, 4.27, 5.74], [3.85, 10.79, 8.73], [8.4, 8.6, 1.16], [4.86, 2.97, 3.11], [3.94, 3.41, 7.71]]}}, "density": {"method": "The volume that VASP's r²SCAN+rVV10 gave after the learned potential's quench.", "known_error": "It was 4% from the measured density (root mean square) in 45 oxide glasses and dense films.", "g_per_cm3": 6.51}, "thermal_conductivity": {"method": "Calculated by the harmonic theory of Allen and Feldman, in r²SCAN+rVV10 without spin, by our plane-wave PAW DFT code. That relaxed the cell's atoms again at its volume, to 0.003 eV/Å, and found its force constants by perturbation theory, at 500 eV and Γ. They were interpolated to 4×4×4 wavevectors, with the long-ranged forces of the Born charges. A mode's diffusivity sums its couplings to the others by the heat flux, and we gave that sum's delta function a Gaussian's standard deviation of 1.1 meV, which is four spacings of the lower half of the modes. The modes have Bose–Einstein statistics, and the structure is frozen at every temperature. Anharmonicity, the long free paths of sound waves, any electrons' heat and a film's interfaces are left out.", "known_error": "It usually reads low, and it failed its check on films. For about 55 bulk oxide glasses at room temperature, it gave a median 0.8 of the measured value, and 0.65 to 1.1 for eight in ten. About a quarter of those were measured as diffusivities, which we multiplied by our own heat capacities. For 19 oxide and nitride films the median was 0.8 too, but that range was 0.5 to 1.6, and it predicted the changes between one laboratory's films no better than assuming none. In–Zn and In–Ga–Zn oxides read 0.45 to 0.75, and no oxide of Hf or Zr could be checked. Other temperatures are nearly unchecked, and the cold values can be much lower still, as Si₃N₄'s was at 100 K.", "at_300_k_w_per_m_k": 0.832, "along_x_y_and_z_at_300_k_w_per_m_k": [0.851, 0.801, 0.843], "by_temperature_w_per_m_k": {"100 K": 0.443, "150 K": 0.596, "200 K": 0.704, "250 K": 0.779, "300 K": 0.832, "400 K": 0.897, "500 K": 0.932, "600 K": 0.953}}, "dielectric_response": {"method": "Perturbation theory in r²SCAN+rVV10 by our DFT code, on a shifted 2×2×2 mesh, with the ions' part from the harmonic modes at Γ. One soft mode can dominate that part in a cell.", "known_error": "These weren't themselves checked against measurements. In 356 oxide cells both constants were a median 2% above those of a method in VASP, whose static constant erred by about 25% against measured oxides. That one was 1.6 to 1.8 times too high for five of nine films with much La or Zr, and only 0.4 to 0.6 of the four highest measured constants, those of Nb₂O₅, SrTa₂O₆, LaLuO₃ and a bismuth borate.", "electronic_dielectric_constant": 4.37, "static_dielectric_constant": 15.2, "mean_born_charges_e": {"O": -2.08, "Sn": 4.12, "Zn": 2.2}}, "run_times": ["r²SCAN+rVV10 relaxation, perturbation theory with a field and Allen–Feldman sums in our DFT code (102 atoms): 807 s on 16 vCPUs (AMD EPYC)."]}